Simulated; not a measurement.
{"series": "On bare rutile GeO₂(110), one Ge atom takes one HCOO after another", "what_changes": "their number", "about": "These values are gathered from the members' own records, and the series may have further members that aren't given here. A pair of members is compared in the methods that have both. The methods disagree on it if two put it in opposite orders, each by more than any stated margin, and it's otherwise too close to tell if one is within that margin. Signs are counted likewise. A percentage is null where the mean size is within the margin. Agreement between methods doesn't show that they're right.", "quantities": [{"quantity": "the energy to take up the last ligand from its acid, in eV", "methods_and_checks": ["A model of a step in thermal atomic layer etching. Materials and reagents are varied systematically, so this pair needn't be a known or workable etch. Each value is the energy of its equation's right side less the left, so a large positive one is a very unfavourable step. What isn't in square brackets is a gas. Each gas is the one written molecule, though some would condense or form dimers, as those of Al and Ga do strongly. Plane-wave PAW DFT, with no zero-point terms. Learned potentials proposed the structures, r²SCAN+rVV10 converged them, and any other method is a single point on those. RPBE has no dispersion term, so can put a state that dispersion binds, as it does a large adsorbed molecule, far too high. This sort missed our check against whether acetylacetone etches oxide powders continuously, a little or not at all, which tests only an order. Over 9 cases, the energy of an atom's whole removal from one flat face in r²SCAN+rVV10 put 7 of 20 like pairs (35%) in the measured order, where the mark was 75% and chance gives 50%. So these energies alone don't tell which oxides an acid etches. No other acid was tested. Split afterwards, 4 of 6 pairs of one valence were right, but only 3 of the other 14. The likely reason is that these energies lack the entropy of the gas that is used up, and so favour a metal that takes more ligands. With two or more ligands on the atom, one search alone can miss a far lower form. "], "members": [{"member": "1", "note": "[surface] + HCOOH → [Ge with 1 HCOO, 1 H]. Its own record lists a doubt.", "r²SCAN+rVV10": -2.57, "HSE06-D3(BJ)": -2.42, "rev-vdW-DF2": -2.1, "RPBE": -1.04, "ωB97M-V": -2.61}, {"member": "2", "note": "[Ge with 1 HCOO, 1 H] + HCOOH → [Ge with 2 HCOO, 2 H]. By a learned potential, the surface with 2 HCOO on its Ge atom and 2 H on its O atoms is metastable by about 2.2 eV. Its own record lists a doubt.", "r²SCAN+rVV10": -0.16, "HSE06-D3(BJ)": 0.1, "rev-vdW-DF2": -0.03, "RPBE": 0.9, "ωB97M-V": -0.1}, {"member": "3", "note": "[Ge with 2 HCOO, 2 H] + HCOOH → [Ge with 3 HCOO, 3 H]. With 3 HCOO, the Ge atom has moved 2.1 Å from its site, and is already partly removed. By a learned potential, the surface with 3 HCOO on its Ge atom and 3 H on its O atoms is metastable by about 2.7 eV. Its own record lists a doubt.", "r²SCAN+rVV10": -1.05, "HSE06-D3(BJ)": -0.91, "rev-vdW-DF2": -0.81, "RPBE": -0.12, "ωB97M-V": -0.99}, {"member": "4", "note": "[Ge with 3 HCOO, 3 H] + HCOOH → [Ge with 4 HCOO, 4 H]. With 3 HCOO, the Ge atom has moved 2.1 Å from its site, and is already partly removed. With 4 HCOO, the Ge atom has moved 5.8 Å from its site, and is already partly removed. By a learned potential, the surface with 3 HCOO on its Ge atom and 3 H on its O atoms is metastable by about 2.7 eV. Its own record lists a doubt.", "r²SCAN+rVV10": -0.69, "HSE06-D3(BJ)": -0.59, "rev-vdW-DF2": -0.46, "RPBE": -0.2, "ωB97M-V": -0.7}], "agreement": {"margin": 0.03, "all methods but RPBE": {"on_each_member's_sign": {"agree": 3, "disagree": 1}, "on_each_pair's_order": {"agree": 6, "disagree": 0}}, "all methods": {"on_each_member's_sign": {"agree": 3, "disagree": 1}, "on_each_pair's_order": {"agree": 5, "disagree": 1}}, "HSE06-D3(BJ) against r²SCAN+rVV10": {"on_each_member's_sign": {"agree": 3, "disagree": 1}, "on_each_pair's_order": {"agree": 6, "disagree": 0}, "mean_difference": 0.162, "mean_absolute_difference_as_percent_of_the_mean_size": 14.5, "mean_absolute_difference_in_changes_between_members_as_percent_of_their_mean_size": 6.5}, "rev-vdW-DF2 against r²SCAN+rVV10": {"on_each_member's_sign": {"agree": 3, "disagree": 0, "too_close_to_tell": 1}, "on_each_pair's_order": {"agree": 6, "disagree": 0}, "mean_difference": 0.267, "mean_absolute_difference_as_percent_of_the_mean_size": 23.9, "mean_absolute_difference_in_changes_between_members_as_percent_of_their_mean_size": 13.6}, "ωB97M-V against r²SCAN+rVV10": {"on_each_member's_sign": {"agree": 4, "disagree": 0}, "on_each_pair's_order": {"agree": 6, "disagree": 0}, "mean_difference": 0.0175, "mean_absolute_difference_as_percent_of_the_mean_size": 3.8, "mean_absolute_difference_in_changes_between_members_as_percent_of_their_mean_size": 4.9}, "RPBE against r²SCAN+rVV10": {"on_each_member's_sign": {"agree": 3, "disagree": 1}, "on_each_pair's_order": {"agree": 5, "disagree": 1}, "mean_difference": 1.0, "mean_absolute_difference_as_percent_of_the_mean_size": 89.7, "mean_absolute_difference_in_changes_between_members_as_percent_of_their_mean_size": 42.8}}}]}